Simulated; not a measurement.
{"material": "amorphous Ge₃₁Se₅₃Te₁₆", "nominal_atomic_percent": {"Ge": 31.0, "Se": 53.0, "Te": 16.0}, "how_its_cells_were_made": "A learned potential (a NEP) cooled 6 melts of about 100 atoms (starting temperature 1200 K) at 0.7 K/ps, under 0.3 GPa, and another, PET-MAD, annealed them. VASP, in r²SCAN+rVV10 without spin, then relaxed each glass's atoms and volume at 0 K. The melts were cooled under a load, which was chosen to bring six trial glasses near their measured densities. So fast a quench leaves more disorder than a real glass has, and the composition may really crystallise or unmix.", "cell": "Number 5 of 6. One cell's values scatter about the glass's.", "atoms_in_the_cell": {"Ge": 31, "Se": 53, "Te": 16}, "structure": {"method": "A learned potential's quench, last relaxed in r²SCAN+rVV10 by our DFT code.", "cubic_cell_side_angstrom": 14.586, "positions_angstrom": {"Ge": [[13.12, 7.6, 9.89], [3.8, 2.2, 2.01], [8.73, 11.6, 12.27], [5.82, 0.21, 4.21], [14.49, 14.27, 9.2], [4.04, 9.12, 3.49], [6.69, 7.37, 3.29], [3.07, 13.84, 0.24], [8.05, 1.59, 7.19], [7.93, 6.01, 10.94], [1.46, 9.4, 10.59], [10.91, 5.36, 11.35], [12.35, 0.56, 6.97], [11.37, 0.28, 0.59], [4.97, 6.05, 9.05], [3.01, 12.59, 3.74], [12.9, 10.93, 8.03], [0.06, 7.27, 3.02], [11.67, 11.54, 14.48], [14.29, 12.12, 5.68], [7.7, 11.57, 9.31], [3.02, 3.24, 7.71], [11.66, 8.97, 2.47], [1.87, 4.36, 4.35], [1.43, 4.12, 0.34], [9.78, 11.96, 1.41], [2.56, 12.76, 11.43], [10.89, 3.44, 5.35], [12.81, 2.92, 13.38], [10.13, 6.02, 3.84], [7.65, 12.52, 6.53]], "Se": [[13.08, 13.44, 14.34], [5.88, 1.07, 1.97], [8.81, 13.28, 10.57], [12.89, 12.61, 9.77], [12.32, 2.38, 1.05], [0.39, 10.27, 7.0], [7.33, 10.04, 11.07], [0.58, 2.74, 13.16], [10.88, 10.65, 12.44], [9.38, 3.81, 3.54], [9.05, 3.9, 11.2], [11.01, 6.76, 1.76], [9.29, 14.17, 7.07], [3.61, 10.74, 5.14], [0.74, 7.74, 9.03], [2.07, 9.07, 2.08], [4.73, 7.19, 4.65], [12.32, 5.41, 9.43], [5.86, 12.53, 8.11], [7.32, 6.15, 8.68], [0.31, 14.22, 6.76], [1.65, 0.24, 10.69], [9.66, 10.16, 2.94], [1.92, 3.94, 9.68], [7.02, 5.55, 1.79], [12.57, 1.87, 4.87], [4.33, 1.24, 8.1], [13.05, 9.81, 0.74], [11.58, 9.14, 8.84], [14.22, 10.04, 11.94], [1.27, 6.33, 14.04], [0.4, 3.78, 2.53], [3.51, 8.67, 11.54], [4.42, 5.0, 6.99], [5.97, 9.31, 2.06], [3.76, 3.64, 0.12], [6.97, 2.05, 5.14], [13.33, 7.88, 12.25], [1.9, 0.76, 1.69], [9.83, 3.16, 7.49], [11.95, 11.88, 6.04], [4.24, 12.3, 1.72], [4.1, 3.69, 3.82], [1.22, 2.92, 6.16], [11.81, 5.64, 5.46], [2.02, 11.45, 9.52], [8.52, 7.49, 4.82], [13.11, 8.74, 4.3], [9.77, 7.44, 11.47], [8.77, 10.6, 7.39], [3.61, 14.49, 5.05], [1.73, 12.25, 13.63], [12.11, 5.2, 13.38]], "Te": [[0.44, 12.41, 3.24], [10.34, 14.06, 2.8], [8.27, 6.78, 14.54], [4.01, 4.6, 11.0], [6.13, 6.69, 12.69], [11.57, 1.43, 11.6], [6.43, 2.13, 9.18], [3.29, 7.41, 0.48], [9.55, 0.7, 13.41], [13.58, 2.09, 9.0], [5.11, 13.02, 11.72], [4.46, 0.69, 13.11], [6.96, 12.46, 4.06], [4.42, 8.62, 9.16], [7.61, 12.09, 14.56], [1.34, 6.71, 5.27]]}}, "density": {"method": "The volume that VASP's r²SCAN+rVV10 gave after the learned potential's quench.", "known_error": "It was about 4% under the measured density in 32 chalcogenide glasses and films.", "g_per_cm3": 4.54}, "thermal_conductivity": {"method": "Calculated by the harmonic theory of Allen and Feldman, in r²SCAN+rVV10 without spin, by our plane-wave PAW DFT code. That relaxed the cell's atoms again at its volume, to 0.003 eV/Å, and found its force constants by perturbation theory, at 300 eV and Γ. They were interpolated to 4×4×4 wavevectors, with the long-ranged forces of the Born charges. A mode's diffusivity sums its couplings to the others by the heat flux, and we gave that sum's delta function a Gaussian's standard deviation of 0.38 meV, which is four spacings of the lower half of the modes. The modes have Bose–Einstein statistics, and the structure is frozen at every temperature. Anharmonicity, the long free paths of sound waves, any electrons' heat and a film's interfaces are left out.", "known_error": "It usually reads low, and it failed its check on changes. For about 35 chalcogenide glasses and films at room temperature, it gave a median of about 0.75 of the measured value, and 0.6 to 1.15 for eight in ten. Most bulk selenides read about 0.7, as did Ge₂Sb₂Te₅, the best-measured film, while one laboratory's films and two Te-rich glasses mostly read high. It followed the changes among bulk Ge–Ga–Se glasses, but among like tellurides it did worse than assuming none. Other temperatures are unchecked, and many such glasses soften or crystallise below 600 K.", "at_300_k_w_per_m_k": 0.153, "along_x_y_and_z_at_300_k_w_per_m_k": [0.146, 0.173, 0.139], "by_temperature_w_per_m_k": {"100 K": 0.136, "150 K": 0.145, "200 K": 0.149, "250 K": 0.152, "300 K": 0.153, "400 K": 0.154, "500 K": 0.155, "600 K": 0.155}}, "dielectric_response": {"method": "Perturbation theory in r²SCAN+rVV10 by our DFT code, on one shifted k-point, with the ions' part from the harmonic modes at Γ. One soft mode can dominate that part in a cell.", "known_error": "These weren't checked against measurements, and defect levels in a quenched cell's gap can inflate them. In 99 chalcogenide cells the electronic constant was a median 6% above that of a method in VASP, and the static one 9%.", "electronic_dielectric_constant": 7.52, "static_dielectric_constant": 10.3, "mean_born_charges_e": {"Ge": 2.32, "Se": -1.22, "Te": -0.46}}, "run_times": ["r²SCAN+rVV10 relaxation, perturbation theory with a field and Allen–Feldman sums in our DFT code (100 atoms): 1,169 s on 16 vCPUs (AMD EPYC)."]}